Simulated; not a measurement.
{"formula": "NaPd4As3", "space_group": "Imm2", "property": "Bader charges", "method": {"name": "r²SCAN, with Bader's analysis of the density", "program": "our DFT code", "known_error": "In our tests on over 100 crystals, our DFT code's and VASP's mean charges of an element differed by 0.01 e in the median, and by about 0.3 e at most, in perchlorates, where our DFT code's match a calculation with all the electrons."}, "notes": ["Sites are numbered by element in the order of the structure's list, and are given only where an element's atoms differ by 0.05 e or more.", "A Bader charge is not an oxidation state: in a salt it's usually smaller, and in an alloy it also counts how the atoms share the space.", "Our own script averages the atoms' charges, and gives any maximum of the density on a bond between two like atoms of a non-metal or metalloid to those atoms.", "Electrons between the atoms, as in an electride, count as an atom's unless the density has a maximum there."], "structure": {"cell": {"a": 3.706, "b": 12.255, "c": 6.252}, "sites": [["Na", "2a", 0, 0, 0], ["Pd", "4d", 0, 0.1207, 0.4259], ["Pd", "4d", 0, 0.3299, 0.2785], ["As", "2b", 0, 0.5, 0.0769], ["As", "4d", 0, 0.3028, 0.6718]], "relaxed_in": "r²SCAN", "starting_structure": "a calculated one, made by putting other elements into a structure from the Materials Project or the Crystallography Open Database and relaxing it with the learned potential PET-OMat"}, "values": {"mean_charges_e": {"Na": 0.83, "Pd": -0.17, "As": -0.05}, "charges_of_unlike_sites_e": {"Pd1": -0.13, "Pd2": -0.22, "As1": -0.08, "As2": -0.03}, "mean_basin_volumes_Å3": {"Na": 9.1, "Pd": 18.6, "As": 19.6}}, "ground_state": {"method": "r²SCAN", "program": "our DFT code", "energy_above_hull_meV_per_atom": 36, "magnetic_order": "none"}, "run_times": {"this_property": ["Our DFT code, r²SCAN single point with Bader charges (8 atoms, 648 k-points): 48 s on 4 vCPUs (Intel Xeon)."]}}